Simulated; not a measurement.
{"formula": "CsCaInSe3", "space_group": "Cmcm", "property": "electric field gradients and quadrupole couplings", "method": {"name": "r²SCAN+rVV10", "program": "dft", "known_error": "In our tests on 74 crystals, 83 quadrupole couplings of various elements lay typically 10% from the measured ones, and within 25% four times in five, though small ones can be far off."}, "notes": ["The gradients are for atoms at rest. Vzz is the tensor's principal value of largest size. A coupling is the size of eQVzz/h, for the isotope's tabulated quadrupole moment Q (Stone, IAEA, INDC(NDS)-0833, 2021). A site's number counts its element's sites in the structure's order.", "Spin–orbit coupling is left out, which can move the gradients at and beside In. In our tests it moved some heavy elements' by next to nothing, and Bi's in Bi₂Se₃ by over half.", "The remaining notes are on the crystal's structure and ground state.", "The gap in r²SCAN+rVV10 is typically 20 to 30% too narrow, by our tests."], "caution": "Some of these results are doubtful; see the notes after them.", "structure": {"cell": {"a": 4.28, "b": 16.006, "c": 11.393}, "sites": [["Cs", "4c", 0, 0.2593, 0.25], ["Ca", "4a", 0, 0, 0], ["In", "4c", 0, 0.544, 0.25], ["Se", "4c", 0, 0.9425, 0.25], ["Se", "8f", 0, 0.3773, 0.5574]], "relaxed_in": "r²SCAN+rVV10", "starting_structure": "a calculated one from the Open Quantum Materials Database"}, "values": {"sites": {"Cs": {"Vzz_1e21_V_per_m2": 3.9, "asymmetry": 0.23, "isotope": "133Cs", "quadrupole_coupling_size_MHz": 0.323, "highest_NQR_line_MHz": 0.069}, "Ca": {"Vzz_1e21_V_per_m2": 1.51, "asymmetry": 0.1, "isotope": "43Ca", "quadrupole_coupling_size_MHz": 1.49, "highest_NQR_line_MHz": 0.318}, "In": {"Vzz_1e21_V_per_m2": -13.0, "asymmetry": 0.27, "Vzz_axis": "along c", "isotope": "115In", "quadrupole_coupling_size_MHz": 243, "highest_NQR_line_MHz": 40.2}, "Se1": {"Vzz_1e21_V_per_m2": -18.4, "asymmetry": 0.93}, "Se2": {"Vzz_1e21_V_per_m2": 28.1, "asymmetry": 0.04}}}, "ground_state": {"method": "r²SCAN+rVV10", "program": "dft", "energy_above_hull_meV_per_atom": 48, "magnetic_order": "none"}, "notes_on_the_results": {"notes": ["By Löwdin's projections, In's p orbital along the axis of Vzz holds 0.62 electrons, and the two across it 0.54 each on average. These counts move charge from anions to cations, so they compare only between sites with like neighbours, and to about 0.03 electron. In our tests an imbalance of under 0.2 electron followed the gradient poorly.", "Where the asymmetry is near 1, Vzz's sign and axis say little."]}, "run_times": {"this_property": ["r²SCAN+rVV10 single point with electric field gradients (12 atoms, 120 k-points): 59 s on 4 vCPUs (Intel Xeon).", "r²SCAN+rVV10 single point (12 atoms, 120 k-points): 93 s on 4 vCPUs (Intel Xeon).", "Together these used 10 vCPU-minutes."]}}